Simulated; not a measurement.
{"formula": "Rb2ZnH4", "space_group": "Pnma", "property": "point defect", "of": {"defect": "Sr on Rb's site", "site": ["Rb", "4c", 0.0172, 0.25, 0.185]}, "method": {"name": "HSE06 supercell at one k-point, with the atoms held where r²SCAN left them after a search in PBEsol, and corrected for its size", "program": "VASP 6.6.1, with our DFT code for the band gap and the permittivities, and pydefect 0.10.1 for the correction"}, "notes": ["Charges from +1 to −1 were calculated, in a supercell of 56 atoms whose images lie 10.1 Å apart. There, at one mean-value k-point, away from Γ, VASP relaxed twelve defect structures with PBEsol, and then, with r²SCAN, the best at each charge that the defect held. A relaxation stops, often at its first step in the second functional, once it is predicted to gain under 4 meV more in the first or 8 meV in the second, and that gain is counted. One that runs out of steps may have up to 50 meV left. The size correction (after Kumagai and Oba) uses a static permittivity of 6.5 to 7.2 by axis. Of two sites it is on the one that is lowest at a charge of +1, by 0.15 eV in PBEsol. Its other charges were started only there, and on another site its levels may differ.", "This Sr has its usual valence at a charge of +1, so at −1 the last electrons may be trapped on the host's atoms beside it. Only the nearest neighbours are listed, so longer bonds may be left out.", "The remaining notes are on the crystal's structure and ground state.", "The gap in r²SCAN is typically 20 to 30% too narrow, by our tests."], "caution": "Some of these results are doubtful; see the notes after them.", "structure": {"cell": {"a": 8.142, "b": 5.997, "c": 10.55}, "sites": [["Rb", "4c", 0.0172, 0.25, 0.185], ["Rb", "4c", 0.3407, 0.25, 0.9045], ["Zn", "4c", 0.2578, 0.25, 0.5825], ["H", "4c", 0.1949, 0.25, 0.4337], ["H", "4c", 0.459, 0.25, 0.5937], ["H", "8d", 0.1835, 0.0261, 0.652]], "relaxed_in": "r²SCAN", "starting_structure": "a calculated one from the Materials Project"}, "values": {"host_band_gap_eV": 5.19, "stable_charges": [1, -1], "transition_levels": [{"charges": "+1/-1", "above_valence_band_eV": 4.78, "below_conduction_band_eV": 0.41}]}, "ground_state": {"method": "r²SCAN", "program": "our DFT code", "energy_above_hull_meV_per_atom": 0, "magnetic_order": "none"}, "notes_on_the_results": {"notes": ["VASP then ran HSE06 on two of the defect's structures and on the perfect cell, with the atoms held. Those are the states that were stable in r²SCAN or might become so, and the hybrid hasn't tested any other charge. The valence-band top is the perfect cell's highest level, moved by r²SCAN's step from its k-point to the true top, and the gap of 5.2 eV is HSE06's by our DFT code.", "As the Fermi level rises through the gap, the defect's charge goes from +1 to −1. (+1/−1) lies 4.78 eV above the valence-band top and 0.41 eV below the conduction-band bottom. It takes more than one electron at once (negative U), and there the charge 0 lies 0.23 eV higher by a hydrogen-like estimate.", "Counting from the valence-band top, the study from r²SCAN's energies, in the same gap, has (+1/−1) at 4.80 eV.", "At a charge of +1, it has 9 H at 2.57 to 2.84 Å and 1 Zn at 3.30 Å, where Rb had 9 H at 2.89 to 3.16 Å and 1 Zn at 3.52 Å. At a charge of −1, it has 8 H at 2.27 to 3.31 Å and 1 Zn at 3.17 Å, where Rb had 9 H at 2.89 to 3.16 Å and 1 Zn at 3.52 Å (of which 1 H is now 3.51 Å away), and one H atom has moved 2.0 Å off its site.", "At a charge of −1 the extra electrons spread widely from each of the search's usual starting structures that settled in PBEsol, whose conduction band lies too low. So four distorted starting structures were relaxed again at a k-point where that band lies 0.38 eV higher. The lowest structure that kept those electrons localised was relaxed in r²SCAN at the usual k-point, and kept them there too.", "HSE06 often makes so wide a gap too narrow, by a few tenths of an eV or, in the widest, by over 2 eV, so levels may lie further from one edge or both than is given, and one just inside the true gap may be missed."], "on_the_method": {"known_error": "Twenty donors' levels were 0.13 eV from measured ones on average, but the eight deeper than 0.1 eV were 0.3 off and the worst 1.2."}}, "run_times": {"this_property": ["Our DFT code, r²SCAN single point (28 atoms, 24 k-points): 13 s on 4 vCPUs (AMD EPYC).", "Our DFT code, HSE06 single point with band energies (28 atoms, 18 k-points, bands at 4 k-points): 2.6 min on 16 vCPUs (AMD EPYC).", "Our DFT code, r²SCAN single point with band energies (28 atoms, 54 k-points, bands at 4 k-points): 7 s on 16 vCPUs (AMD EPYC).", "Our DFT code, r²SCAN DFPT Γ-point phonons, permittivity and Born charges with their ground state (28 atoms, 24 k-points, further k-points of its own for the field's response): 58 s on 16 vCPUs (AMD EPYC).", "pydefect, finite-size charge corrections, 14 runs: 2 s each on 4 vCPUs, summing to 28 s.", "Its runs, timed or not, include those on the perfect crystal, and the semilocal search for the defect's structures."]}}